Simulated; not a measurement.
{"formula": "YScAu6", "space_group": "Pmm2", "property": "Mössbauer parameters", "of": {"nucleus": "197Au"}, "method": {"name": "r²SCAN", "program": "dft", "known_error": "Those of linear gold(I) were 11 to 38% too small, and those of square-planar gold(III) up to 1.9 mm/s off, most of all where the measured one is near zero."}, "notes": ["Spin–orbit coupling is left out, which can move the gradients at and beside Au. In our tests it moved some heavy elements' by next to nothing, and Bi's in Bi₂Se₃ by over half.", "Where the asymmetry is near 1, the signs and Vzz's axis say little.", "The line was fitted to shifts from −1.47 to +2.45 mm/s, so one outside that range may be further off."], "caution": "Some of these results are doubtful; see the notes after them.", "values": {"sites": {"Au1": {"isomer_shift_mm_per_s": null, "quadrupole_splitting_mm_per_s": 1.67, "Vzz_1e21_V_per_m2": 13.8, "asymmetry": 0.95, "Vzz_axis": "along b (towards a neighbouring Y)"}, "Au2": {"isomer_shift_mm_per_s": null, "quadrupole_splitting_mm_per_s": -0.84, "Vzz_1e21_V_per_m2": -7.66, "asymmetry": 0.42, "Vzz_axis": "along c"}, "Au3": {"isomer_shift_mm_per_s": null, "quadrupole_splitting_mm_per_s": 0.42, "Vzz_1e21_V_per_m2": 3.97, "asymmetry": 0.08, "Vzz_axis": "at 34° to its shortest bond (to Au)"}, "Au4": {"isomer_shift_mm_per_s": null, "quadrupole_splitting_mm_per_s": 0.31, "Vzz_1e21_V_per_m2": 2.71, "asymmetry": 0.75, "Vzz_axis": "towards a neighbouring Au"}}}, "structure": {"cell": {"a": 4.92, "b": 6.085, "c": 5.051}, "sites": [["Y", "1a", 0, 0, 0], ["Sc", "1d", 0.5, 0.5, 0.3133], ["Au", "1b", 0, 0.5, 0.0024], ["Au", "1c", 0.5, 0, 0.3328], ["Au", "2g", 0, 0.2637, 0.4958], ["Au", "2h", 0.5, 0.2559, 0.8218]], "relaxed_in": "r²SCAN", "starting_structure": "a calculated one from the Open Quantum Materials Database"}, "ground_state": {"method": "r²SCAN", "program": "dft", "energy_above_hull_meV_per_atom": 13, "magnetic_order": "none"}, "notes_on_the_results": {"notes": ["The parameters are for atoms at rest. Velocities are for the γ ray of 77.3 keV. The splitting has the sign of eQVzz, for the ground level's tabulated quadrupole moment Q of +547 mb (Stone, IAEA, INDC(NDS)-0833, 2021). A site's number counts its element's sites in the structure's order.", "At Au1 the isomer shift comes out as +3.04 mm/s.", "At Au2 the isomer shift comes out as +2.81 mm/s.", "At Au3 the isomer shift comes out as +3.26 mm/s.", "At Au4 the isomer shift comes out as +3.28 mm/s.", "At Au4, a coarser mesh of k-points changes the quadrupole splitting by 0.02 mm/s.", "By Löwdin's projections in the DFT code, Au1's d orbitals hold 9.68 electrons, and dxy + dx²−y² − (dxz + dyz)/2 − dz² is +0.01, with z along the axis of Vzz; Au2's d orbitals hold 9.68 electrons, and dxy + dx²−y² − (dxz + dyz)/2 − dz² is −0.01, with z along the axis of Vzz; Au3's d orbitals hold 9.68 electrons, and dxy + dx²−y² − (dxz + dyz)/2 − dz² is −0.01, with z along the axis of Vzz. These counts move charge from anions to cations, so they compare only between sites with like neighbours, and to about 0.03 electron. A positive imbalance makes Vzz more positive, but uneven p orbitals, which aren't counted, often outweigh it.", "The isomer shift is against a source in Pt, from the density at the nucleus by a straight line that is fitted to the measured shifts of 12 sites. It misses those by nearly a fifth of their range, so the shift isn't given as a value."]}, "run_times": {"this_property": ["r²SCAN single point with electric field gradients (8 atoms, 2,592 k-points): 2.5 min on 4 vCPUs (Intel Xeon).", "r²SCAN single point with electric field gradients on a coarser k-mesh as a check (8 atoms, 1,260 k-points): 94 s on 4 vCPUs (Intel Xeon).", "r²SCAN single point (8 atoms, 588 k-points): 57 s on 4 vCPUs (AMD EPYC).", "Together these used 20 vCPU-minutes."]}}